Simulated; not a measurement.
{"series": "Capture at the levels of C_i in 3C-SiC", "what_changes": "the charge", "about": "These values are gathered from the members' own records, and the series may have further members that aren't given here. A pair of members is compared in the methods that have both. The methods disagree on it if two put it in opposite orders, each by more than any stated margin, and it's otherwise too close to tell if one is within that margin. Signs are counted likewise. A percentage is null where the mean size is within the margin. Agreement between methods doesn't show that they're right.", "quantities": [{"quantity": "the level above the valence band, in eV", "methods_and_checks": ["DFT, in supercells of 120 to 224 sites, with the screened hybrid HSE06, r²SCAN with 1/ε∞ of exact exchange (DD-r²SCAN), the middle-range hybrid HISS and plain r²SCAN. Each has its own band edges and its own curves, along the line between the two charges' minima. A small v is a vacancy. HSE06's levels passed their lab check, missing 55 measured ones, mostly in Si, Ge and GaN, by 0.13 eV on average (10% of the gap), while HISS's and r²SCAN's failed it. HSE06's differences within a host missed by 0.14 eV, nearly their own mean size, its only three in oxides were about 0.4 eV too shallow, and no gate oxide or silicon nitride was checked."], "members": [{"member": "(+2/+1)", "note": "Its own record has further notes.", "HSE06": 1.06, "DD-r²SCAN": 1.13, "HISS": 1.23, "r²SCAN": 0.7}, {"member": "(+1/0)", "note": "Its own record has further notes.", "HSE06": 1.74, "DD-r²SCAN": 1.77, "HISS": 1.91, "r²SCAN": 1.31}], "agreement": {"margin": 0.03, "all methods": {"on_each_member's_sign": {"disagree": 0}, "on_each_pair's_order": {"disagree": 0}}, "DD-r²SCAN against HSE06": {"on_each_member's_sign": {"disagree": 0}, "on_each_pair's_order": {"disagree": 0}, "mean_difference": 0.05, "mean_absolute_difference_as_percent_of_the_mean_size": 3.6, "mean_absolute_difference_in_changes_between_members_as_percent_of_their_mean_size": 5.9}, "HISS against HSE06": {"on_each_member's_sign": {"disagree": 0}, "on_each_pair's_order": {"disagree": 0}, "mean_difference": 0.17, "mean_absolute_difference_as_percent_of_the_mean_size": 12.1, "mean_absolute_difference_in_changes_between_members_as_percent_of_their_mean_size": 0.0}, "r²SCAN against HSE06": {"on_each_member's_sign": {"disagree": 0}, "on_each_pair's_order": {"disagree": 0}, "mean_difference": -0.395, "mean_absolute_difference_as_percent_of_the_mean_size": 28.2, "mean_absolute_difference_in_changes_between_members_as_percent_of_their_mean_size": 10.3}}}, {"quantity": "the mean of the two charges' relaxation energies, in eV", "methods_and_checks": ["DFT, in supercells of 120 to 224 sites, with the screened hybrid HSE06, r²SCAN with 1/ε∞ of exact exchange (DD-r²SCAN), the middle-range hybrid HISS and plain r²SCAN. Each has its own band edges and its own curves, along the line between the two charges' minima. A small v is a vacancy. These missed their lab check: 20 in HSE06, mostly in GaN, were too large by 0.17 eV on average (53% of their mean), as an offset and not a factor, though changes within a host were good to 28%."], "members": [{"member": "(+2/+1)", "note": "Its own record has further notes.", "HSE06": 0.56, "DD-r²SCAN": 0.57, "HISS": 0.61, "r²SCAN": 0.48}, {"member": "(+1/0)", "note": "Its own record has further notes.", "HSE06": 0.53, "DD-r²SCAN": 0.55, "HISS": 0.61, "r²SCAN": 0.44}], "agreement": {"margin": 0.03, "all methods": {"on_each_member's_sign": {"disagree": 0}, "on_each_pair's_order": {"agree": 0, "disagree": 0}}, "DD-r²SCAN against HSE06": {"on_each_member's_sign": {"disagree": 0}, "on_each_pair's_order": {"agree": 0, "disagree": 0}, "mean_difference": 0.015, "mean_absolute_difference_as_percent_of_the_mean_size": 2.8, "mean_absolute_difference_in_changes_between_members_as_percent_of_their_mean_size": 33.3}, "HISS against HSE06": {"on_each_member's_sign": {"disagree": 0}, "on_each_pair's_order": {"agree": 0, "disagree": 0}, "mean_difference": 0.065, "mean_absolute_difference_as_percent_of_the_mean_size": 11.9, "mean_absolute_difference_in_changes_between_members_as_percent_of_their_mean_size": 100.0}, "r²SCAN against HSE06": {"on_each_member's_sign": {"disagree": 0}, "on_each_pair's_order": {"agree": 0, "disagree": 0}, "mean_difference": -0.085, "mean_absolute_difference_as_percent_of_the_mean_size": 15.6, "mean_absolute_difference_in_changes_between_members_as_percent_of_their_mean_size": 33.3}}}, {"quantity": "the classical barrier to capturing an electron, in eV, where the level is in the gap and the curves give one under 2.5", "methods_and_checks": ["DFT, in supercells of 120 to 224 sites, with the screened hybrid HSE06, r²SCAN with 1/ε∞ of exact exchange (DD-r²SCAN), the middle-range hybrid HISS and plain r²SCAN. Each has its own band edges and its own curves, along the line between the two charges' minima. A small v is a vacancy. These missed their lab check: half of 16 in HSE06 were 0.12 to 2.3 eV where the measured activation energy is under 0.09, so a high one doesn't show that the real capture is slow."], "members": [{"member": "(+2/+1)", "note": "Its own record has further notes. HSE06's, DD-r²SCAN's, HISS's and r²SCAN's rest on an extended curve."}, {"member": "(+1/0)", "note": "Its own record has further notes. DD-r²SCAN's rests on an extended curve.", "HSE06": 0.0, "DD-r²SCAN": 0.04, "HISS": 0.02, "r²SCAN": 0.0}]}, {"quantity": "the classical barrier to capturing a hole, in eV, where the level is in the gap and the curves give one under 2.5", "methods_and_checks": ["DFT, in supercells of 120 to 224 sites, with the screened hybrid HSE06, r²SCAN with 1/ε∞ of exact exchange (DD-r²SCAN), the middle-range hybrid HISS and plain r²SCAN. Each has its own band edges and its own curves, along the line between the two charges' minima. A small v is a vacancy. These missed their lab check: half of 16 in HSE06 were 0.12 to 2.3 eV where the measured activation energy is under 0.09, so a high one doesn't show that the real capture is slow."], "members": [{"member": "(+2/+1)", "note": "Its own record has further notes.", "r²SCAN": 0.03}, {"member": "(+1/0)", "note": "Its own record has further notes. HSE06's, DD-r²SCAN's, HISS's and r²SCAN's rest on an extended curve."}]}]}